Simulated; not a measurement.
{"formula": "K3Ce2HoS6", "space_group": "C2/m", "property": "effective masses", "method": {"name": "r²SCAN+rVV10 without spin–orbit coupling or phonons, as the bare bands' conductivity masses, averaged over each edge's carriers at 300 K", "program": "Our DFT code and BoltzTraP2 26.3.1", "known_error": "We have no test on magnets or on bands as narrow as its holes', whose masses depend strongly on the functional, and whose real carriers often hop as small polarons."}, "notes": ["A carrier's mass is the harmonic mean over directions.", "The distance to the next band is the least at one k-point, among the states within 0.1 eV of the edge.", "Real 4f levels, which are left out, can lie within the gap, and then take the place of a band edge.", "The moments are held in their order, which a real crystal may have lost at 300 K. Another order, even of nearly the same energy, can halve or double a heavy mass.", "Values are capped at 50 mₑ. A heavier mass is only rough, and the interpolation's noise can make it far too light.", "The remaining notes are on the crystal's structure and ground state.", "Ho is calculated as trivalent, with its 4f electrons held in the core, so their moment and levels are left out. Its PAW file is pslibrary's, regenerated with an added f projector that was set by agreement with VASP.", "r²SCAN leaves the 4f electron of trivalent Ce at the Fermi level, which can make an insulator a metal. A partly filled 4f shell has several states in r²SCAN, and a calculation can end in one that is up to 0.1 eV per atom above the lowest.", "r²SCAN+rVV10 can choose the wrong magnetic order, or give one to a crystal that really has none."], "caution": "Some of these results are doubtful; see the notes after them.", "values": {"electron_mass_mₑ": 1.0, "electron_masses_by_direction_mₑ": {"at 6° from the normal to the ab plane": 0.95, "along b": 1.1, "at 6° from a": 1.1}, "electron_density_of_states_mass_mₑ": 1.9, "effective_density_of_conduction_states_at_300_K_per_cm3": 6.7e+19, "distance_to_the_next_conduction_band_of_its_spin_eV": 0.07, "hole_mass_mₑ": "over 50", "hole_masses_by_direction_mₑ": {"at 17° from [101]": "over 50", "along b": "over 50", "at 13° from [10−1]": "over 50"}, "hole_density_of_states_mass_mₑ": 32, "effective_density_of_valence_states_at_300_K_per_cm3": 4.5e+21, "distance_to_the_next_valence_band_of_its_spin_eV": 0.0}, "structure": {"cell": {"a": 7.179, "b": 12.435, "c": 7.645, "beta": 108.26}, "sites": [["K", "2a", 0, 0, 0], ["K", "4g", 0, 0.3321, 0], ["Ce", "4h", 0, 0.1665, 0.5], ["Ho", "2d", 0, 0.5, 0.5], ["S", "4i", 0.2472, 0, 0.7076], ["S", "8j", 0.2303, 0.3389, 0.7076]], "relaxed_in": "r²SCAN+rVV10", "starting_structure": "a calculated one from the Alexandria database"}, "ground_state": {"method": "r²SCAN+rVV10", "program": "our DFT code", "energy_above_hull_meV_per_atom": 6, "magnetic_order_without_the_4f_moments_of_Ho": "antiferromagnetic", "kind_of_order_is_decided_in_this_method": false}, "notes_on_the_results": {"notes": ["Holes: 870 mₑ at 17° from [101], 1000 along b and 1200 at 13° from [10−1], with a harmonic mean of 1000. Their density-of-states mass, with all bands and valleys, is 32.0 mₑ. At the edge's own wavevector, the next band of its spin lies 0.01 eV lower. Among the states within 0.1 eV of the edge, that vertical distance falls to zero.", "The gap of these bands, 0.87 eV, is well under HSE06's, 3.03, so their edges may be other states than the real ones, or have other shapes.", "The conduction band may be cerium's 4f, which r²SCAN misplaces.", "The magnetic cell is twice as large as the crystal's primitive cell. That folds the bands, so the next band can be the same one, brought from another wavevector.", "The remaining notes are on the crystal's structure and ground state.", "The magnetic order is undecided, since the lowest states are too close to rank with confidence.", "The gap depends on the order: in r²SCAN+rVV10 and on the same k-points, another state, with a net moment of 2.0 μB per formula unit, has a gap that is 0.11 eV narrower.", "Beside the open 4f shell of trivalent Ce, the gap in r²SCAN+rVV10 usually opens at the 4f levels, and one of this size was typically a third of HSE06's in our tests."]}, "run_times": {"this_property": ["Our DFT code, r²SCAN+rVV10 single point with band energies, 5 runs (24 atoms, 80 k-points, spin-polarised): from 73 s (bands at 32 k-points) to 5.5 min (bands at 320 k-points) on 16 vCPUs (Intel Xeon), summing to 15 min.", "BoltzTraP2, band interpolation and Boltzmann transport (24 atoms, 24 bands, 447 irreducible k-points): 6 s on 4 vCPUs (Intel Xeon).", "Together these used 4.0 vCPU-hours."]}}